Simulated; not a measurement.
{"material": "amorphous Al₆₃Y₃₇ oxide", "family": "silicate glasses and oxynitrides", "design": {"base": "Al", "second": "Y", "second_percent": 37, "third": null, "third_percent": 0, "fourth": null, "fourth_percent": 0, "nitrogen": 0}, "nominal_atomic_percent": {"Al": 25.2, "O": 60.0, "Y": 14.8}, "method": "One cell of this glass, which learned potentials quenched from the melt and DFT then relaxed. One cell's values scatter about the glass's. Springs kept the hot anions from pairing. So fast a quench leaves more disorder than a real glass has, and the composition may really crystallise or unmix. VASP then calculated the cells in r²SCAN+rVV10 at one k-point, without spin. A learned potential proposes how the ions follow a strain or a field, and directions in which it slides are pinned. That can leave one cell's modulus a fifth too high. The moduli are Voigt's averages, an upper bound. Neighbours are counted within 1.32 times the cation's usual distance to its three nearest anions, and their means are over the cations. The mean bond length averages each kind of bond's median. The formation energy is from the elements' crystals and molecules, with no correction. The electrons' responses are plain r²SCAN's. The spectrum is of independent electrons on a finer mesh, with the empty bands raised by HSE06's shift. Tauc's line is fitted where α is 30,000 to 200,000 per cm, and no gap is given where it ends well below the cells' lowest transitions. The index is at 633 nm, from ε∞ in a finite field, with that spectrum's dispersion.", "check_against_measurements": {"summary": "Against measurements on dense films and bulk glasses of oxides and oxynitrides, this method's mean error, and its root-mean-square error in a change, were: density 1% low and 5% (45 cases); Young's modulus 18% low and 21% (29 cases); index 1% high and 3% (34 cases); dielectric constant κ 3% low and 37% (76 cases); Tauc gap 13% low and 23% (31 cases, and 1 with no value). Over amorphous materials of all sorts, they were 1% high and 2% for 50 bond lengths, and 1% high and 13% for 53 coordination numbers. No formation energy or thermal conductivity was compared.", "properties": {"density": {"bar": "met", "least_change_taken_as_resolved": "12%"}, "Young's modulus": {"bar": "missed, with an error in a change of 21% (23% among films), against a bar of 11% and 64% for predicting no change", "least_change_taken_as_resolved": "26%"}, "refractive index": {"bar": "missed, with an error in a change of 4.1% among films, against a bar of 3.5% and 19% for predicting no change", "least_change_taken_as_resolved": "7%"}, "dielectric constant κ": {"bar": "missed, with an error in a change of 37% (45% among films), against a bar of 15% and 90% for predicting no change", "least_change_taken_as_resolved": "45%"}, "Tauc gap": {"bar": "missed, with an error in a change of 23%, against a bar of 9% and 39% for predicting no change", "least_change_taken_as_resolved": "26%"}, "mean bond length": {"bar": "missed, with an error in a change of 2.7% among films, against a bar of 2% and 22% for predicting no change", "least_change_taken_as_resolved": "4%"}, "mean coordination number": {"bar": "missed, with an error in a change of 13% (15% among films), against a bar of 10% and 69% for predicting no change", "least_change_taken_as_resolved": "17%"}}}, "atoms_in_the_cell": {"Al": 25, "O": 60, "Y": 15}, "density_g_per_cm3": 3.955, "youngs_modulus_gpa": 120.879, "mean_coordination": 5.1, "mean_bond_length_angstrom": 2.024, "formation_energy_ev_per_atom": -3.462, "static_dielectric_constant": 11.984, "refractive_index": 1.79, "tauc_gap_ev": 5.548, "bulk_modulus_gpa": 99.73, "shear_modulus_gpa": 46.564, "electronic_dielectric_constant": 3.139, "hse06_gap_between_levels_at_gamma_ev": 5.002, "failures": [], "structure_from_the_learned_potential": {"cubic_cell_side_angstrom": 10.773, "positions_angstrom": {"Al": [[8.271, 3.771, 6.994], [0.903, 2.757, 3.034], [4.425, 3.379, 1.662], [4.121, 1.241, 9.034], [8.94, 7.305, 0.923], [1.701, 0.891, 0.541], [8.806, 3.07, 3.56], [7.608, 9.546, 7.543], [1.182, 4.262, 8.049], [4.651, 10.338, 6.478], [2.952, 9.483, 2.188], [7.693, 9.595, 10.485], [0.231, 4.644, 5.61], [7.185, 5.142, 1.923], [2.232, 3.435, 10.255], [0.435, 9.298, 0.36], [9.229, 1.067, 8.804], [6.97, 0.441, 4.928], [8.663, 9.244, 4.67], [7.633, 5.538, 9.647], [4.132, 7.741, 6.092], [0.243, 5.65, 2.933], [4.7, 5.538, 0.059], [4.904, 0.077, 0.945], [0.955, 0.064, 3.757]], "O": [[7.468, 10.134, 3.591], [2.664, 1.791, 9.939], [8.783, 6.735, 10.074], [10.202, 9.677, 4.016], [8.454, 2.192, 7.671], [0.446, 5.564, 7.166], [7.931, 7.712, 4.574], [3.453, 9.022, 7.204], [10.248, 1.713, 3.687], [4.018, 3.829, 5.877], [1.066, 10.532, 10.067], [1.938, 5.798, 2.472], [8.429, 5.104, 8.122], [9.204, 9.11, 0.725], [5.89, 5.38, 9.562], [1.422, 3.898, 4.414], [5.334, 6.37, 4.4], [2.746, 6.941, 5.436], [6.641, 8.331, 10.112], [0.443, 7.905, 9.928], [1.209, 2.628, 1.131], [7.77, 1.958, 4.633], [10.596, 0.72, 7.893], [7.491, 4.331, 3.429], [8.097, 7.897, 7.37], [4.74, 9.313, 1.982], [6.957, 0.074, 0.71], [5.091, 6.774, 7.25], [1.117, 0.351, 5.63], [2.161, 9.485, 3.74], [0.658, 4.269, 9.798], [9.162, 1.778, 10.358], [2.024, 1.499, 3.525], [3.788, 6.946, 10.485], [0.427, 0.0, 1.724], [2.824, 4.2, 8.647], [5.933, 9.909, 7.615], [5.376, 2.496, 9.043], [5.198, 1.908, 1.187], [7.86, 4.435, 0.323], [8.32, 10.319, 8.981], [0.89, 3.093, 6.768], [10.746, 6.155, 4.574], [5.499, 4.871, 1.501], [4.144, 3.401, 3.33], [10.323, 6.43, 1.527], [8.387, 2.355, 1.923], [3.116, 0.259, 1.366], [5.076, 8.998, 5.215], [5.352, 0.932, 5.365], [10.282, 4.024, 2.718], [1.812, 8.529, 1.25], [7.495, 6.867, 1.851], [3.422, 4.275, 0.459], [9.393, 3.808, 5.555], [6.679, 4.242, 6.418], [3.533, 0.828, 7.372], [8.187, 10.372, 6.027], [4.603, 10.572, 9.956], [0.289, 8.595, 6.982]], "Y": [[3.319, 5.308, 4.151], [2.624, 2.117, 5.545], [4.829, 4.366, 7.814], [10.01, 1.5, 6.0], [9.013, 0.309, 2.125], [6.971, 6.487, 6.072], [9.928, 3.561, 0.545], [6.941, 2.223, 10.704], [4.841, 8.452, 9.102], [10.017, 7.133, 8.235], [5.856, 3.216, 4.67], [1.496, 10.192, 7.839], [1.713, 6.6, 0.396], [0.977, 8.098, 5.045], [6.079, 8.153, 3.315]]}}, "structure_relaxed_by_dft": {"cubic_cell_side_angstrom": 10.761, "positions_angstrom": {"Al": [[8.264, 3.76, 6.978], [0.904, 2.763, 3.027], [4.407, 3.373, 1.666], [4.123, 1.243, 9.022], [8.925, 7.306, 0.923], [1.703, 0.893, 0.546], [8.8, 3.08, 3.569], [7.604, 9.533, 7.533], [1.174, 4.255, 8.04], [4.646, 10.325, 6.47], [2.957, 9.472, 2.183], [7.68, 9.591, 10.474], [0.231, 4.633, 5.603], [7.166, 5.143, 1.932], [2.226, 3.428, 10.243], [0.434, 9.286, 0.365], [9.217, 1.069, 8.792], [6.959, 0.434, 4.922], [8.654, 9.228, 4.661], [7.627, 5.533, 9.636], [4.129, 7.728, 6.081], [0.24, 5.654, 2.931], [4.692, 5.532, 0.061], [4.906, 0.075, 0.942], [0.958, 0.059, 3.74]], "O": [[7.46, 10.118, 3.585], [2.666, 1.785, 9.93], [8.782, 6.723, 10.068], [10.189, 9.675, 4.01], [8.442, 2.18, 7.649], [0.446, 5.561, 7.153], [7.928, 7.695, 4.564], [3.444, 9.011, 7.184], [10.24, 1.723, 3.68], [4.012, 3.834, 5.871], [1.058, 10.53, 10.064], [1.936, 5.783, 2.461], [8.428, 5.079, 8.121], [9.191, 9.108, 0.72], [5.885, 5.375, 9.556], [1.419, 3.895, 4.405], [5.328, 6.355, 4.39], [2.742, 6.927, 5.429], [6.634, 8.316, 10.101], [0.45, 7.903, 9.912], [1.206, 2.627, 1.126], [7.763, 1.948, 4.624], [10.591, 0.729, 7.887], [7.476, 4.327, 3.434], [8.088, 7.881, 7.36], [4.742, 9.298, 1.979], [6.941, 0.075, 0.716], [5.084, 6.761, 7.243], [1.127, 0.336, 5.617], [2.166, 9.466, 3.734], [0.653, 4.266, 9.792], [9.144, 1.783, 10.346], [2.019, 1.499, 3.514], [3.775, 6.933, 10.46], [0.436, 10.758, 1.737], [2.816, 4.188, 8.636], [5.931, 9.9, 7.605], [5.377, 2.499, 9.036], [5.194, 1.905, 1.194], [7.841, 4.44, 0.335], [8.314, 10.307, 8.972], [0.884, 3.093, 6.748], [10.741, 6.152, 4.575], [5.478, 4.873, 1.514], [4.126, 3.38, 3.335], [10.312, 6.449, 1.538], [8.382, 2.362, 1.923], [3.12, 0.261, 1.366], [5.078, 8.982, 5.211], [5.34, 0.928, 5.356], [10.266, 4.031, 2.718], [1.815, 8.52, 1.247], [7.481, 6.866, 1.849], [3.417, 4.267, 0.457], [9.375, 3.802, 5.527], [6.672, 4.236, 6.41], [3.536, 0.828, 7.364], [8.181, 10.357, 6.018], [4.6, 10.561, 9.943], [0.277, 8.6, 6.982]], "Y": [[3.316, 5.297, 4.146], [2.631, 2.11, 5.528], [4.823, 4.371, 7.804], [10.005, 1.479, 5.984], [9.001, 0.315, 2.131], [6.964, 6.474, 6.056], [9.907, 3.563, 0.548], [6.933, 2.229, 10.701], [4.832, 8.427, 9.087], [10.008, 7.127, 8.229], [5.848, 3.209, 4.663], [1.494, 10.187, 7.843], [1.71, 6.59, 0.389], [0.985, 8.098, 5.056], [6.081, 8.141, 3.309]]}}, "run_times": ["melt and quench on the learned potential PET-MAD-S 1.6 (with VASP's single points, to correct its pressure), 5 runs (100 atoms): 5,876 to 6,685 s each on 4 vCPUs (AMD EPYC).", "r²SCAN+rVV10 relaxation in VASP, 6 runs (100 atoms): 300 to 1,142 s each on 16 vCPUs (AMD EPYC).", "r²SCAN response to a field in VASP, 4 runs (100 atoms): 1,409 to 1,456 s each on 16 vCPUs (AMD EPYC).", "r²SCAN+rVV10 force constants in VASP, 4 runs (100 atoms): 420 to 791 s each on 16 vCPUs (AMD EPYC, Intel Xeon).", "r²SCAN+rVV10 elastic constants in VASP, 6 runs (100 atoms): 864 to 1,068 s each on 16 vCPUs (AMD EPYC).", "HSE06 levels in VASP, 4 runs (100 atoms): 139 to 313 s each on 16 vCPUs (AMD EPYC).", "r²SCAN optical spectrum in VASP, 4 runs (100 atoms): 475 to 845 s each on 16 vCPUs (AMD EPYC).", "melt and quench on the learned potential PET-MAD-S 1.6 (100 atoms): 8,279 s on 4 vCPUs (AMD EPYC)."]}